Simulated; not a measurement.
{"formula": "Tl4YNp3Se8", "space_group": "R-3m", "property": "band gap", "method": {"name": "HSE06, without phonons or spin–orbit coupling", "program": "dft", "known_error": "We have no test on such magnets, and in our tests on four magnetic dioxides of actinides HSE06 missed the measured gap by 0.3 eV on average."}, "notes": ["Whether the gap is direct is left open, since the calculated cell is nearly 4 copies of a smaller one, whose bands it folds together.", "Spin–orbit coupling, which is left out, may narrow this gap.", "In our tests on 202 insulators with thallium, it took 0.15 eV off the gap in the median, and up to 1.0.", "The remaining notes are on the crystal's structure and ground state.", "A partly filled 5f shell has several states in r²SCAN, and a calculation can end in one that is up to 0.1 eV per atom above the lowest, with another gap and another ranking of the magnetic orders.", "The ground state's moments on neptunium are the spins alone, without the orbital moments that spin–orbit coupling brings. The real moments on neptunium, and their order, may be quite different, or they may vanish.", "r²SCAN puts the filled 5f levels of neptunium too high and the empty ones too low, so the real gap may be much wider than r²SCAN's.", "r²SCAN+rVV10 can choose the wrong magnetic order, or give one to a crystal that really has none."], "caution": "The crystal's structure or ground state is in some doubt; see the notes after the results.", "structure": {"cell": {"a": 8.477, "c": 22.921}, "sites": [["Tl", "3a", 0, 0, 0], ["Tl", "9e", 0.5, 0, 0], ["Y", "3b", 0, 0, 0.5], ["Np", "9d", 0.5, 0, 0.5], ["Se", "6c", 0, 0, 0.2368], ["Se", "18h", 0.1636, 0.8364, 0.5695]], "relaxed_in": "r²SCAN+rVV10", "starting_structure": "a calculated one from the Alexandria database"}, "values": {"band_gap_eV": 1.69, "gap_type": null, "least_direct_gap_eV": null, "band_gap_with_spin_orbit_eV": null}, "ground_state": {"method": "r²SCAN+rVV10", "program": "dft", "energy_above_hull_meV_per_atom": 1, "band_gap_eV": 0.94, "band_gap_with_spin_orbit_eV": 0.73, "magnetic_order": "ferromagnetic", "kind_of_order_is_decided_in_this_method": false}, "notes_on_the_results": {"notes": ["HSE06 with spin–orbit coupling isn't set up here for magnets. The change that the coupling makes in r²SCAN+rVV10 would leave a gap of 1.49 eV, but what it does to this partly filled shell there needn't hold in HSE06.", "The remaining notes are on the crystal's structure and ground state.", "The magnetic order is undecided, since the lowest states are too close to rank with confidence.", "A run with spin–orbit coupling can settle in several states, so it was started both afresh and from the saved density of a run without the coupling. The start from the density gives the values with the coupling, since it ended 12 meV per Np atom below the fresh start, which had a gap of 0.62 eV. The run without the coupling on the same k-mesh was started from the saved density too, since a fresh one doesn't reliably find the ground state. These starts can't rule out a still lower state. Each run that read the density was on the DFT code, and its time includes a repeat of the run that saved it."]}, "run_times": {"this_property": ["HSE06 single point with band energies, 2 runs (16 atoms, 16 k-points, bands at 2 k-points, spin-polarised): 4.8 to 5.5 min each on 16 vCPUs (AMD EPYC).", "PBEsol+U single point, 2 runs (16 atoms, 9 k-points, spin-polarised): 8 s to 2.6 min each on 4 vCPUs (AMD EPYC).", "PBEsol+U search for the lowest filling of the orbitals (16 atoms, 9 k-points, spin-polarised, light settings): 77 s on 4 vCPUs (AMD EPYC).", "Together these used 3.0 vCPU-hours."]}}